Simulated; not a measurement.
{"formula": "ScHf2AuN", "space_group": "P4/mmm", "property": "relaxed structure and formation energy", "method": {"name": "r²SCAN", "program": "our DFT code", "known_error": "On compounds other than oxides and halides in our tests, it missed measured formation enthalpies by 0.06 eV per atom and volumes by 1.6% on average. Its competing phases and elements may have used any of our builds. Put on one zero, their energies agreed within 0.13 meV per atom in nine of ten, but about one magnetic run in fifty ended in another state."}, "notes": ["A learned potential took the relaxation's first steps, and DFT finished it. No distortion of lower symmetry was looked for, except any that an order of spins or orbitals brings, so the crystal may be unstable against one.", "The values with spin–orbit coupling rest on a further run, with no atom moved. All the others leave it out. In our tests on six compounds, our DFT code and VASP differed by 0.01 eV per atom on average in the coupling's effect on the formation energy.", "The hull is built from a list of measured and predicted phases of these elements, in the same method. Most of those were relaxed by a learned potential and then loosely by DFT, which in a few left the potential's cell as it was.", "In our tests the cohesive energies of 22 transition metals missed by 0.4 eV per atom on average, and a compound carries its elements' errors in proportion.", "The states at the Fermi level are averaged over about 0.1 eV.", "Our list of phases has no other structure of this formula, so none was compared."], "values": {"formation_energy_eV_per_atom": -1.137, "energy_above_hull_meV_per_atom": 54, "cohesive_energy_eV_per_atom": 6.13, "band_gap_eV": 0.0, "states_at_fermi_level_per_eV_per_atom": 0.32, "unenhanced_sommerfeld_coefficient_mJ_per_K2_per_mol_of_atoms": 0.76, "density_g_per_cm3": 12.15, "volume_Å3_per_atom": 16.75, "magnetic_order": "none", "formation_energy_with_spin_orbit_eV_per_atom": -1.158, "band_gap_with_spin_orbit_eV": 0.0, "states_at_fermi_level_with_spin_orbit_per_eV_per_atom": 0.31, "dimensions_of_bonding": 3, "is_polar": false, "nearest_neighbours_Å": {"Sc–N": 2.18, "Hf–N": 2.19, "Hf–Au": 3.09}, "neighbours": {"Sc": "2 N at 2.18 Å (180° apart), 8 Hf at 3.09 Å and 4 Au at 3.10 Å", "Hf": "2 N at 2.19 Å (180° apart), 4 Sc at 3.09 Å, 4 Au at 3.09 Å and 4 Hf at 3.10 Å", "Au": "8 Hf at 3.09 Å and 4 Sc at 3.10 Å [cuboctahedron]", "N": "2 Sc at 2.18 Å and 4 Hf at 2.19 Å [NSc₂Hf₄ octahedron]"}, "lowest_mixture_of_other_formulas": [{"formula": "Hf3AuN", "space_group": "Cmcm", "share_of_atoms": 0.667, "formation_energy_eV_per_atom": -1.121, "structure_is_from": "OQMD"}, {"formula": "Sc3AuN", "space_group": "Imma", "share_of_atoms": 0.333, "formation_energy_eV_per_atom": -1.332, "structure_is_from": "OQMD"}], "energy_above_that_mixture_meV_per_atom": 54}, "structure": {"cell": {"a": 4.381, "c": 4.363}, "sites": [["Sc", "1a", 0, 0, 0], ["Hf", "2e", 0, 0.5, 0.5], ["Au", "1c", 0.5, 0.5, 0], ["N", "1b", 0, 0, 0.5]], "relaxed_in": "r²SCAN", "before_relaxation": {"source": "a calculated one from the Alexandria database", "space_group": "P4/mmm", "cell": {"a": 4.403, "c": 4.387}, "sites": [["Sc", "1a", 0, 0, 0], ["Hf", "2e", 0, 0.5, 0.5], ["Au", "1c", 0.5, 0.5, 0], ["N", "1b", 0, 0, 0.5]]}}, "notes_on_the_results": {"notes": ["The formation energy is relative to hcp Sc (ferromagnetic in r²SCAN, unlike the real metal; the moments lower that metal by about 40 meV per Sc atom), hcp Hf, fcc Au and N₂ molecules.", "No lower state came from starting with parallel spins."]}, "run_times": {"relaxation_and_ground_state": ["The learned potential PET-MAD, first guess at the structure, which DFT may not use (5 atoms): 9 s on 4 vCPUs (Intel Xeon).", "Our DFT code, r²SCAN single point, 5 runs (5 atoms): from 9 s (108 k-points, spin-polarised) to 14 s (1,008 k-points) on 4 vCPUs (AMD EPYC), summing to 55 s.", "Our DFT code, r²SCAN relaxation (5 atoms, 432 k-points, 5 steps): 15 s on 4 vCPUs (AMD EPYC).", "Our DFT code, r²SCAN single point with band energies (5 atoms, 588 k-points, bands at 249 k-points): 14 s on 4 vCPUs (AMD EPYC).", "Our DFT code, r²SCAN single point with density of states (5 atoms, 250 k-points, 2,000-point k-mesh for the density of states): 15 s on 4 vCPUs (AMD EPYC).", "Our DFT code, r²SCAN+SOC single point with density of states (5 atoms, 250 k-points, 2,000-point k-mesh for the density of states): 15 s on 16 vCPUs (AMD EPYC).", "Together these used 11 vCPU-minutes."]}}